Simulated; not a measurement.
{"series": "Guests put into the same voids of amorphous Ru₈₀P₂₀, in which only the guest changes", "guest": "Y", "host": "amorphous Ru₈₀P₂₀", "what": "One extra Y atom, put in turn into each cell's roomiest void and the roomiest that lies 4.5 Å or more from that, and the lowest way that was found out of the place in which it comes to rest. That can be the site of a host atom, which it has pushed away. These are single hops, often uphill or with neighbours moving too, and not a path across the film.", "method": "Plane-wave PAW DFT in our DFT code, in neutral cells at the host's own lattice, with a Gaussian smearing of 0.1 eV and no vibrational terms. r²SCAN relaxed the atoms to about 0.025 eV/Å, and ran climbing-image elastic bands to 0.06, at the one k-point (¼, ¼, ¼) and without the program's default test that a top has only one unstable direction. Its energies are single points with a search for lower electronic states, on a shifted 2×2×2 mesh, with a smooth cutoff centred on 510 eV, and are extrapolated to no smearing. PBEsol and RPBE have the same structures, scaled to the host's volume in that functional, with no relaxation or search of their own, so a very low barrier can come out negative. They start from r²SCAN's state, or for a foreign guest from V to Ni afresh, with a moment on it.", "search": "The learned potential PET-MAD-S 1.6 let the guest fall, up to six times, to any lower state that it found within 2 Å or behind a barrier under 0.3 eV. It then pulled it in up to 16 directions until it rested in a well 2 Å or more away, and relaxed up to six of those paths. r²SCAN ran up to four of the lowest. From r²SCAN's start, another learned potential then made bands to up to 32 points around the guest, and r²SCAN ran up to three of the lowest. Where r²SCAN met a lower start, both searches proposed again from there, for up to six rounds in all. r²SCAN's lowest band from the last start that moves the guest 1.8 Å or more is given, with any that ends in a well preferred.", "definitions": "The solution energy is the cell's with the guest, less the host's and that of an atom of the guest's element. Where the host relaxed to a lower state once the guest was taken out, that state is the reference (host_settled_by_eV). The barrier is the path's top over its start, and the top over the element is the sum of those two. Any settling of the glass along the path counts in its top and end. An element's reference is its crystal, relaxed in each functional: hexagonal close-packed Y (μB an atom: 0.7 in r²SCAN, though the real metal is no magnet). A rate is (kT/h) exp(−barrier/kT), with that prefactor assumed, for a guest that is already at the start. It ignores the hop back, and so is no rate of diffusion. Neighbours lie within 0.45 Å of the sum of the two covalent radii. Charges and volumes are Bader's, and are null where the program warned of unstable basins at or beside the guest, and for Be, whose charges proved erratic. Moments are Hirshfeld's, and in a host that is otherwise no magnet a small one on the cell alone may be an artefact. atoms_near lists those within 3.6 Å of the guest, by their x, y and z from it in Å. band is at the one k-point, and gives each image's distance of the guest from its start in Å, and its energy in eV. Of the other bands, an unfinished one was usually stopped as too high, so its top is no saddle, and one to no well ends under 0.05 eV below its top. band's_warnings are the program's own codes. estimated_change_at_a_relaxed_volume_eV comes from the pressures and the bulk modulus, and isn't included in any value.", "lab_check": "This missed its check. In 16 scored cases in Pd–Cu–Si and Fe–Ni–B glasses, the main method's mean barrier was on average 58% from the measured activation energy of diffusion (as tabulated by Faupel et al., Rev. Mod. Phys., 2003), and too low in all, where our mark was 25%. So these single hops' barriers and rates shouldn't be taken for those of long-range diffusion. Changes between guests in one glass were off by a mean of 0.84 eV, or 95% of their measured size, and 29 of the 45 over 0.3 eV had the right sign. No solution energy was checked.", "known_errors": "Sites differ, so in nitrides and carbides a case's mean solution energy has a standard error of about 0.24 eV (34% of its typical size), and its mean barrier one of 0.23 eV (18%). In other hosts those are 0.16 eV (26%) and 0.18 eV (16%). A missed path leaves a barrier too high, and a missed site leaves a solution energy too high and usually its barrier too low. A settling of the glass that no run exposed counts as binding, and leaves a solution energy too low. The later rounds of the search lowered the first round's top by over 0.1 eV in 161 of 791 voids. In 5% of hops the motion across the top is chiefly the host's, so the barrier of the guest's own step may differ. In 15 cases, a search twice as hard from another seed moved 90 solution energies by a mean of 0.24 eV (31% of their mean size): 22 down and 14 up by over 0.1 eV, and at worst by 2.0. It moved 88 barriers by a mean of 0.29 eV (22% of their mean size): 22 down and 24 up by over 0.1 eV, and at worst by 2.5. It moved those 15 cases' mean barriers by a mean of 0.16 eV (12% of their mean size). Going from the one k-point to the mesh moved 1309 barriers of voids and vacancies by a mean of 0.05 eV (5% of their mean size), and a 3×3×3 mesh then moved 16 voids' barriers by a mean of 0.02 eV (1% of their mean size). VASP's r²SCAN, on the same structures, differed from 23 barriers by a mean of 0.005 eV (0.5% of their mean size). The test of a top's order left 13 voids' barriers unchanged, 12 of them in metallic glasses. Three more, in trial cells of nitrides, gave no comparison, as the repeat found a lower start. No larger cell was tried.", "the_host": {"cells": "3 periodic cells with no surface, chosen from four or five for a low energy and no strong Bragg peak, though so small a cell can be partly ordered or demixed. Learned potentials quenched them from the melt (NEP89, under 1 GPa, at about 2 and 40 K/ps). The learned PET-MAD-S 1.6 annealed each briefly and kept whichever of 500 or more local disturbances, swaps of unlike atoms among them, lowered it, and r²SCAN relaxed it to about zero stress. Such a glass can still settle further, and a deposited film can be more porous, less pure or crystalline.", "atoms_in_a_cell": {"P": 20, "Ru": 80}, "in_r²SCAN_without_spin": {"density_g_cm3": 10.66, "one_cell's_rough_bulk_modulus_GPa": 290, "states_at_the_Fermi_level_per_eV_and_atom": 0.82, "mean_Bader_charges_e": {"P": -0.18, "Ru": 0.04}}}, "over_the_voids": {"solution_energy_eV": {"count": 6, "mean": {"r²SCAN": -0.41, "PBEsol": -0.43, "RPBE": -0.41}, "r²SCAN's_range": [-1.37, 0.34], "r²SCAN's_standard_error": 0.3, "methods'_agreement_beyond_0.05_eV": {"on_each_member's_sign": {"agree": 5, "disagree": 0, "too_close_to_tell": 1}, "on_each_pair's_order": {"agree": 14, "disagree": 0, "too_close_to_tell": 1}}}, "barrier_eV": {"count": 6, "mean": {"r²SCAN": 1.99, "PBEsol": 2.0, "RPBE": 1.85}, "r²SCAN's_range": [1.28, 2.99], "r²SCAN's_standard_error": 0.25, "methods'_agreement_beyond_0.05_eV": {"on_each_member's_sign": {"agree": 6, "disagree": 0}, "on_each_pair's_order": {"agree": 13, "disagree": 1, "too_close_to_tell": 1}}}, "top_over_the_element_eV": {"count": 6, "mean": {"r²SCAN": 1.58, "PBEsol": 1.57, "RPBE": 1.44}, "r²SCAN's_range": [0.62, 3.2], "r²SCAN's_standard_error": 0.37, "methods'_agreement_beyond_0.05_eV": {"on_each_member's_sign": {"agree": 6, "disagree": 0}, "on_each_pair's_order": {"agree": 12, "disagree": 3}}}}, "voids": [{"cell": 1, "took_the_site_of_a_host_atom": "Ru", "doubts": ["Some of these results are doubtful; see the notes after them."], "solution_energy_eV": {"r²SCAN": -0.84, "PBEsol": -0.67, "RPBE": -0.73}, "barrier_eV": {"r²SCAN": 2.3, "PBEsol": 2.31, "RPBE": 2.12}, "top_over_the_element_eV": {"r²SCAN": 1.46, "PBEsol": 1.64, "RPBE": 1.39}, "end_over_start_eV": {"r²SCAN": 2.26, "PBEsol": 2.12, "RPBE": 2.08}, "log10_of_the_hop's_rate_per_s": {"100 °C": {"r²SCAN": -18.1, "PBEsol": -18.3, "RPBE": -15.7, "spread": 2.6}, "400 °C": {"r²SCAN": -4.0, "PBEsol": -4.1, "RPBE": -2.7, "spread": 1.4}}, "in_r²SCAN": {"start's_distance_from_the_void_Å": 1.7, "at_the_start": {"neighbours": {"P": {"count": 4, "shortest_Å": 2.68, "mean_Å": 2.84}, "Ru": {"count": 12, "shortest_Å": 2.72, "mean_Å": 3.05}}, "charge_e": 1.63, "volume_Å³": 12.5, "moment_μB": 0.0, "atoms_near": "P 0.15 -2.52 -0.92; Ru 1.79 -1.19 -1.67; P -0.78 1.82 1.90; Ru -1.35 2.41 -0.38; Ru 1.14 2.43 0.75; Ru -0.49 -2.33 1.52; Ru -2.73 0.09 0.87; P 2.69 0.61 1.00; P -0.69 1.51 -2.51; Ru -0.55 -0.73 -2.94; Ru 2.17 -1.55 1.58; Ru -2.10 -2.16 -0.74; Ru -2.77 0.39 -1.65; Ru -1.33 -0.09 3.00; Ru 1.18 0.75 3.04; Ru 3.02 1.14 -1.22"}, "host_atoms_displaced_over_1_Å_at_the_start": {"Ru": 4}, "rise_in_the_cell's_pressure_on_insertion_GPa": 5.69, "estimated_change_at_a_relaxed_volume_eV": {"solution_energy": -0.48, "barrier": -0.22}, "at_the_top": {"neighbours": {"P": {"count": 3, "shortest_Å": 2.75, "mean_Å": 2.84}, "Ru": {"count": 13, "shortest_Å": 2.64, "mean_Å": 3.13}}, "charge_e": 1.61, "volume_Å³": 12.9, "moment_μB": 0.0, "atoms_near": "Ru -2.53 0.22 -0.74; Ru 2.41 0.89 0.86; P 2.17 -1.68 0.24; P -2.25 -0.10 1.66; Ru -0.25 2.79 -0.07; Ru 2.31 -0.37 -1.63; P -1.20 -2.70 -0.32; Ru -0.32 -0.79 2.94; Ru -0.56 1.82 -2.40; Ru 0.69 -2.50 -1.69; Ru 0.50 -2.81 1.28; Ru 0.39 1.96 2.43; Ru 1.95 2.28 -1.51; Ru -2.19 2.19 1.61; P -1.80 0.10 -3.03"}, "moving_most_across_the_top": "P, 3.0 Å from the guest", "at_the_end": {"neighbours": {"P": {"count": 4, "shortest_Å": 2.78, "mean_Å": 2.89}, "Ru": {"count": 12, "shortest_Å": 2.69, "mean_Å": 3.09}}, "charge_e": 1.63, "volume_Å³": 12.9, "moment_μB": 0.0}, "jump_Å": 2.3, "neighbours_left_behind": 7, "other_atoms_that_moved_over_1_Å": ["Ru 2.4", "P 1.9", "P 1.4", "Ru 1.3", "Ru 1.2", "P 1.1", "P 1.0"], "band": [[0.0, 0.0], [0.1, 0.45], [0.2, 1.2], [0.4, 1.94], [1.0, 2.2], [1.6, 2.22], [1.9, 2.28], [2.1, 2.46], [2.2, 2.27], [2.2, 2.26], [2.3, 2.34]], "band's_warnings": ["neb_end_point"], "other_bands'_tops_eV": ["2.77", "2.96 (unfinished)"], "moved_with_spin": false, "rise_in_the_cell's_pressure_from_start_to_top_GPa": 1.21}, "notes_on_the_results": {"doubts": ["The end lies under 0.05 eV below the top, on the band or in the single points, so the guest may fall straight back."]}}, {"cell": 1, "took_the_site_of_a_host_atom": "Ru", "solution_energy_eV": {"r²SCAN": 0.34, "PBEsol": 0.36, "RPBE": 0.3}, "barrier_eV": {"r²SCAN": 1.28, "PBEsol": 1.4, "RPBE": 1.19}, "top_over_the_element_eV": {"r²SCAN": 1.62, "PBEsol": 1.75, "RPBE": 1.49}, "end_over_start_eV": {"r²SCAN": 0.49, "PBEsol": 0.44, "RPBE": 0.47}, "log10_of_the_hop's_rate_per_s": {"100 °C": {"r²SCAN": -4.3, "PBEsol": -6.0, "RPBE": -3.2, "spread": 2.8}, "400 °C": {"r²SCAN": 3.6, "PBEsol": 2.7, "RPBE": 4.2, "spread": 1.5}}, "in_r²SCAN": {"start's_distance_from_the_void_Å": 1.5, "at_the_start": {"neighbours": {"P": {"count": 3, "shortest_Å": 2.67, "mean_Å": 2.75}, "Ru": {"count": 13, "shortest_Å": 2.66, "mean_Å": 3.1}}, "charge_e": 1.59, "volume_Å³": 12.5, "moment_μB": 0.0, "atoms_near": "Ru 1.04 -1.02 2.23; P 0.22 2.27 1.39; P -0.96 -2.22 1.28; Ru 0.33 -1.78 -2.05; Ru -1.14 2.49 -0.58; Ru -1.61 0.52 -2.26; P 0.70 0.32 -2.75; Ru 1.93 2.05 -0.73; Ru -2.66 -1.24 -0.04; Ru 1.15 -2.90 0.39; Ru -1.72 -0.54 2.59; Ru 2.52 1.16 1.64; Ru 3.03 -1.11 0.33; Ru 2.74 -0.22 -1.91"}, "host_atoms_displaced_over_1_Å_at_the_start": {"P": 2, "Ru": 2}, "rise_in_the_cell's_pressure_on_insertion_GPa": 5.31, "estimated_change_at_a_relaxed_volume_eV": {"solution_energy": -0.42, "barrier": -0.19}, "at_the_top": {"neighbours": {"P": {"count": 2, "shortest_Å": 2.8, "mean_Å": 3.01}, "Ru": {"count": 13, "shortest_Å": 2.61, "mean_Å": 3.06}}, "charge_e": 1.56, "volume_Å³": 12.8, "moment_μB": 0.0, "atoms_near": "Ru -2.44 0.63 0.67; Ru -1.27 1.24 -1.97; Ru 1.93 -0.68 -1.76; P 2.10 1.44 -1.17; Ru 1.33 -2.27 1.00; Ru 0.72 -0.22 2.72; Ru -1.35 -2.20 1.40; Ru 2.94 -0.12 0.65; Ru -0.58 2.34 1.87; Ru 0.54 3.01 -0.61; P -0.39 -3.14 -0.64; Ru 1.90 2.15 1.68; Ru -1.09 -1.06 -3.03; Ru -2.47 -2.32 -1.15"}, "moving_most_across_the_top": "Ru, 2.7 Å from the guest", "at_the_end": {"neighbours": {"P": {"count": 1, "shortest_Å": 3.32, "mean_Å": 3.32}, "Ru": {"count": 12, "shortest_Å": 2.6, "mean_Å": 2.95}}, "charge_e": 1.5, "volume_Å³": 12.7, "moment_μB": 0.0}, "jump_Å": 2.22, "neighbours_left_behind": 8, "other_atoms_that_moved_over_1_Å": ["P 3.1", "Ru 1.9", "P 1.4"], "band": [[0.0, 0.0], [0.1, 0.23], [0.2, 0.84], [0.6, 1.16], [0.8, 1.24], [0.9, 1.14], [1.2, 1.19], [1.7, 1.34], [2.0, 1.24], [2.1, 0.74], [2.2, 0.53]], "other_bands'_tops_eV": ["1.34", "1.60 (unfinished)", "1.88 (unfinished)"], "moved_with_spin": false, "rise_in_the_cell's_pressure_from_start_to_top_GPa": 1.08}}, {"cell": 2, "solution_energy_eV": {"r²SCAN": 0.17, "PBEsol": 0.05, "RPBE": 0.04}, "barrier_eV": {"r²SCAN": 1.56, "PBEsol": 1.28, "RPBE": 1.38}, "top_over_the_element_eV": {"r²SCAN": 1.73, "PBEsol": 1.33, "RPBE": 1.42}, "end_over_start_eV": {"r²SCAN": 0.45, "PBEsol": 0.54, "RPBE": 0.42}, "log10_of_the_hop's_rate_per_s": {"100 °C": {"r²SCAN": -8.2, "PBEsol": -4.4, "RPBE": -5.8, "spread": 3.8}, "400 °C": {"r²SCAN": 1.5, "PBEsol": 3.5, "RPBE": 2.8, "spread": 2.0}}, "in_r²SCAN": {"start's_distance_from_the_void_Å": 1.1, "at_the_start": {"neighbours": {"P": {"count": 5, "shortest_Å": 2.77, "mean_Å": 2.96}, "Ru": {"count": 12, "shortest_Å": 2.8, "mean_Å": 3.1}}, "charge_e": 1.65, "volume_Å³": 12.9, "moment_μB": 0.0, "atoms_near": "P -1.50 2.32 -0.16; Ru 0.72 -2.55 0.91; P 1.65 1.83 1.35; Ru -1.12 1.26 -2.27; Ru 2.09 -0.41 1.90; Ru -1.60 -2.13 -1.03; P 1.28 1.16 -2.32; Ru -1.64 -1.92 1.46; Ru 2.55 -1.36 -0.62; Ru 0.67 2.91 -0.66; P 0.61 -2.66 -1.48; Ru -0.49 2.40 1.99; Ru 2.90 1.31 -0.43; P -1.86 -0.09 2.66; Ru -3.25 -0.43 0.21; Ru 1.29 -1.05 -2.99"}, "host_atoms_displaced_over_1_Å_at_the_start": {"P": 2, "Ru": 4}, "rise_in_the_cell's_pressure_on_insertion_GPa": 5.0, "estimated_change_at_a_relaxed_volume_eV": {"solution_energy": -0.36, "barrier": 0.04}, "at_the_top": {"neighbours": {"P": {"count": 4, "shortest_Å": 2.7, "mean_Å": 3.0}, "Ru": {"count": 12, "shortest_Å": 2.83, "mean_Å": 3.08}}, "charge_e": 1.67, "volume_Å³": 13.1, "moment_μB": 0.0, "atoms_near": "P 2.41 0.85 -0.87; Ru -0.78 -2.60 0.82; P -0.77 2.12 1.73; Ru -2.59 -1.05 -0.56; Ru 1.43 2.37 0.71; Ru 2.05 -1.29 -1.68; Ru -1.56 1.68 -1.89; Ru -0.64 -2.20 -1.93; Ru 0.15 -0.88 2.86; Ru -2.69 1.15 0.80; P 1.31 -2.83 -0.18; Ru 0.22 -0.08 -3.18; Ru -2.39 -1.04 2.05; Ru 1.01 2.45 -2.03; P 1.82 0.97 2.64"}, "moving_most_across_the_top": "Ru, 3.0 Å from the guest", "at_the_end": {"neighbours": {"P": {"count": 3, "shortest_Å": 2.64, "mean_Å": 2.88}, "Ru": {"count": 12, "shortest_Å": 2.8, "mean_Å": 3.04}}, "charge_e": 1.65, "volume_Å³": 12.9, "moment_μB": 0.0}, "jump_Å": 2.17, "neighbours_left_behind": 8, "other_atoms_that_moved_over_1_Å": ["Ru 2.2", "Ru 2.0", "P 1.7", "Ru 1.0"], "band": [[0.0, 0.0], [0.1, 0.2], [0.4, 0.44], [0.8, 0.31], [0.9, 0.44], [1.0, 0.06], [1.1, 0.66], [1.2, 1.25], [1.7, 1.69], [2.1, 0.91], [2.2, 0.46]], "other_bands'_tops_eV": ["5.19 (unfinished)"], "moved_with_spin": false, "rise_in_the_cell's_pressure_from_start_to_top_GPa": -0.31}}, {"cell": 2, "took_the_site_of_a_host_atom": "Ru", "solution_energy_eV": {"r²SCAN": 0.2, "PBEsol": 0.17, "RPBE": 0.11}, "barrier_eV": {"r²SCAN": 2.99, "PBEsol": 2.89, "RPBE": 2.78}, "top_over_the_element_eV": {"r²SCAN": 3.2, "PBEsol": 3.05, "RPBE": 2.89}, "end_over_start_eV": {"r²SCAN": 1.03, "PBEsol": 0.86, "RPBE": 0.98}, "log10_of_the_hop's_rate_per_s": {"100 °C": {"r²SCAN": -27.6, "PBEsol": -26.1, "RPBE": -24.6, "spread": 3.0}, "400 °C": {"r²SCAN": -9.3, "PBEsol": -8.5, "RPBE": -7.6, "spread": 1.7}}, "in_r²SCAN": {"start's_distance_from_the_void_Å": 1.4, "at_the_start": {"neighbours": {"P": {"count": 4, "shortest_Å": 2.81, "mean_Å": 2.91}, "Ru": {"count": 12, "shortest_Å": 2.78, "mean_Å": 3.08}}, "charge_e": 1.68, "volume_Å³": 12.9, "moment_μB": 0.0, "atoms_near": "Ru 1.52 2.24 -0.62; P 0.58 1.16 -2.50; P -2.11 -1.28 -1.40; Ru -0.96 -2.69 0.21; Ru -1.82 -1.12 1.98; Ru 0.70 1.87 2.16; P -1.67 1.11 2.20; Ru 2.35 -1.83 0.24; Ru -1.78 0.87 -2.26; P -0.65 2.94 -0.20; Ru 0.80 -1.90 2.24; Ru 2.35 -0.33 -1.96; Ru -0.12 -1.17 -2.99; Ru 3.08 0.71 0.80; Ru -2.68 1.90 0.30; Ru 1.06 -2.96 -1.66"}, "host_atoms_displaced_over_1_Å_at_the_start": {"P": 1, "Ru": 2}, "rise_in_the_cell's_pressure_on_insertion_GPa": 5.06, "estimated_change_at_a_relaxed_volume_eV": {"solution_energy": -0.37, "barrier": -0.09}, "at_the_top": {"neighbours": {"P": {"count": 4, "shortest_Å": 2.83, "mean_Å": 3.0}, "Ru": {"count": 13, "shortest_Å": 2.74, "mean_Å": 3.12}}, "charge_e": 1.6, "volume_Å³": 12.8, "moment_μB": 0.0, "atoms_near": "Ru 2.22 -1.57 -0.30; Ru -0.82 1.88 -1.88; Ru 1.47 -0.41 2.34; Ru -1.53 -0.76 -2.24; P -1.02 -2.55 -0.69; P -0.96 -0.66 2.60; Ru -2.85 -0.38 0.19; Ru 2.13 1.26 -1.48; P -0.53 2.87 0.42; Ru -0.88 1.60 2.36; Ru 1.70 2.27 1.04; Ru -0.80 -2.75 1.67; P 1.97 -1.00 -2.53; Ru -2.60 2.12 0.27"}, "moving_most_across_the_top": "P, 2.8 Å from the guest", "at_the_end": {"neighbours": {"P": {"count": 4, "shortest_Å": 2.8, "mean_Å": 2.92}, "Ru": {"count": 12, "shortest_Å": 2.68, "mean_Å": 3.08}}, "charge_e": 1.62, "volume_Å³": 12.8, "moment_μB": 0.0}, "jump_Å": 2.03, "neighbours_left_behind": 6, "other_atoms_that_moved_over_1_Å": ["Ru 3.0", "P 2.1", "P 1.8", "Ru 1.4", "Ru 1.2", "P 1.1"], "band": [[0.0, 0.0], [0.2, 0.82], [0.5, 1.25], [0.7, 1.7], [1.2, 2.09], [1.5, 2.37], [1.9, 2.47], [2.2, 2.77], [2.4, 2.28], [2.1, 1.63], [2.0, 0.9]], "other_bands'_tops_eV": ["3.86 (unfinished)", "3.91 (unfinished)"], "moved_with_spin": false, "rise_in_the_cell's_pressure_from_start_to_top_GPa": 0.59}}, {"cell": 3, "solution_energy_eV": {"r²SCAN": -1.37, "PBEsol": -1.46, "RPBE": -1.24}, "barrier_eV": {"r²SCAN": 1.99, "PBEsol": 2.32, "RPBE": 1.89}, "top_over_the_element_eV": {"r²SCAN": 0.62, "PBEsol": 0.86, "RPBE": 0.65}, "end_over_start_eV": {"r²SCAN": 1.57, "PBEsol": 1.77, "RPBE": 1.56}, "log10_of_the_hop's_rate_per_s": {"100 °C": {"r²SCAN": -14.0, "PBEsol": -18.5, "RPBE": -12.7, "spread": 5.8}, "400 °C": {"r²SCAN": -1.8, "PBEsol": -4.2, "RPBE": -1.0, "spread": 3.2}}, "in_r²SCAN": {"start's_distance_from_the_void_Å": 1.9, "at_the_start": {"neighbours": {"P": {"count": 3, "shortest_Å": 2.84, "mean_Å": 2.95}, "Ru": {"count": 14, "shortest_Å": 2.76, "mean_Å": 3.16}}, "charge_e": 1.66, "volume_Å³": 13.2, "moment_μB": 0.0, "atoms_near": "Ru 2.15 0.64 -1.61; Ru -1.70 -2.00 0.94; P 2.70 -0.52 0.68; P -1.72 2.16 0.87; Ru -0.60 -0.16 -2.84; Ru 1.24 -2.43 1.03; Ru -1.66 0.40 2.38; Ru -2.76 -0.35 -1.05; Ru 1.20 0.23 2.79; Ru -1.66 2.17 -1.40; P 0.44 1.91 -2.43; Ru 0.72 3.04 -0.34; Ru 2.56 1.76 0.97; Ru 0.06 2.75 2.20; Ru -1.51 -2.77 -1.74"}, "host_atoms_displaced_over_1_Å_at_the_start": {"P": 4, "Ru": 6}, "rise_in_the_cell's_pressure_on_insertion_GPa": 4.3, "estimated_change_at_a_relaxed_volume_eV": {"solution_energy": -0.27, "barrier": -0.32}, "at_the_top": {"neighbours": {"P": {"count": 2, "shortest_Å": 2.74, "mean_Å": 2.85}, "Ru": {"count": 15, "shortest_Å": 2.75, "mean_Å": 3.24}}, "charge_e": 1.68, "volume_Å³": 13.9, "moment_μB": 0.0, "atoms_near": "P 0.34 2.71 0.13; Ru -0.38 -0.64 2.65; Ru -0.95 1.23 -2.39; Ru -0.55 -2.74 -0.61; P 2.67 -1.19 -0.47; Ru 2.34 -0.42 1.80; Ru -1.98 -1.16 -1.96; Ru 1.51 2.11 -1.76; Ru 0.95 -2.65 1.81; Ru -1.90 2.75 -0.32; Ru 3.14 1.19 -0.06; Ru -3.32 0.56 -0.61; Ru -2.83 -1.85 0.59; Ru 1.45 2.39 2.02; Ru -2.60 1.46 1.80; Ru 0.13 -1.00 -3.45"}, "moving_most_across_the_top": "P, 3.0 Å from the guest", "at_the_end": {"neighbours": {"P": {"count": 3, "shortest_Å": 2.8, "mean_Å": 2.97}, "Ru": {"count": 14, "shortest_Å": 2.9, "mean_Å": 3.19}}, "charge_e": 1.73, "volume_Å³": 13.9, "moment_μB": 0.0}, "jump_Å": 2.45, "neighbours_left_behind": 7, "other_atoms_that_moved_over_1_Å": ["P 2.3", "Ru 1.8", "P 1.7", "Ru 1.5", "Ru 1.4", "P 1.3", "Ru 1.2", "Ru 1.2", "P 1.2", "Ru 1.2", "P 1.1", "P 1.1", "Ru 1.1", "Ru 1.1", "Ru 1.0"], "band": [[0.0, 0.0], [0.2, 0.35], [0.4, 0.97], [0.6, 1.54], [1.0, 1.97], [1.3, 2.06], [1.6], [1.9, 2.02], [2.1, 1.85], [2.3, 1.89], [2.5, 1.7]], "other_bands'_tops_eV": ["3.49 (unfinished)", "2.79 (unfinished)"], "moved_with_spin": false, "rise_in_the_cell's_pressure_from_start_to_top_GPa": 2.05}}, {"cell": 3, "took_the_site_of_a_host_atom": "P", "solution_energy_eV": {"r²SCAN": -0.97, "PBEsol": -1.04, "RPBE": -0.94}, "barrier_eV": {"r²SCAN": 1.82, "PBEsol": 1.82, "RPBE": 1.75}, "top_over_the_element_eV": {"r²SCAN": 0.84, "PBEsol": 0.77, "RPBE": 0.8}, "end_over_start_eV": {"r²SCAN": 0.31, "PBEsol": 0.14, "RPBE": 0.32}, "log10_of_the_hop's_rate_per_s": {"100 °C": {"r²SCAN": -11.6, "PBEsol": -11.6, "RPBE": -10.7, "spread": 0.9}, "400 °C": {"r²SCAN": -0.4, "PBEsol": -0.4, "RPBE": 0.1, "spread": 0.5}}, "in_r²SCAN": {"start's_distance_from_the_void_Å": 2.6, "at_the_start": {"neighbours": {"P": {"count": 2, "shortest_Å": 3.06, "mean_Å": 3.08}, "Ru": {"count": 13, "shortest_Å": 2.73, "mean_Å": 3.03}}, "charge_e": 1.64, "volume_Å³": 13.2, "moment_μB": 0.0, "atoms_near": "Ru -0.67 -2.54 -0.73; Ru -0.29 -1.94 1.95; Ru 0.02 2.69 -0.80; Ru 2.26 1.61 0.67; Ru 0.10 -1.01 -2.71; Ru -2.13 1.90 0.79; Ru -1.38 0.24 2.63; P -1.75 1.70 -1.85; P 3.07 -0.37 -0.10; Ru 2.10 1.00 -2.06; Ru 2.00 -2.16 -1.03; Ru 0.11 2.36 2.06; Ru -2.51 -0.46 -1.95; Ru 1.03 -0.03 3.22; Ru 2.44 -1.88 1.64"}, "host_atoms_displaced_over_1_Å_at_the_start": {"P": 1, "Ru": 3}, "rise_in_the_cell's_pressure_on_insertion_GPa": 4.52, "estimated_change_at_a_relaxed_volume_eV": {"solution_energy": -0.3, "barrier": -0.03}, "at_the_top": {"neighbours": {"P": {"count": 2, "shortest_Å": 2.76, "mean_Å": 2.8}, "Ru": {"count": 14, "shortest_Å": 2.52, "mean_Å": 3.09}}, "charge_e": 1.59, "volume_Å³": 12.9, "moment_μB": 0.0}, "moving_most_across_the_top": "Ru, 2.5 Å from the guest", "at_the_end": {"neighbours": {"P": {"count": 3, "shortest_Å": 2.99, "mean_Å": 3.13}, "Ru": {"count": 13, "shortest_Å": 2.74, "mean_Å": 3.01}}, "charge_e": 1.61, "volume_Å³": 12.6, "moment_μB": 0.0}, "jump_Å": 2.31, "neighbours_left_behind": 7, "other_atoms_that_moved_over_1_Å": ["Ru 2.8", "Ru 1.9", "P 1.2", "Ru 1.1", "Ru 1.1", "P 1.1"], "band": [[0.0, 0.0], [0.2, 0.4], [0.2, 0.88], [0.7, 1.4], [1.0, 1.77], [1.4, 0.92], [1.7, 0.47], [1.9, 0.56], [2.2, 0.91], [2.3, 0.72], [2.3, 0.33]], "moved_with_spin": false, "rise_in_the_cell's_pressure_from_start_to_top_GPa": 0.24}}], "run_times": ["a search for paths on the learned potential PET-MAD-S 1.6 (101 atoms): 5,482 s on 16 vCPUs (Intel Xeon).", "r²SCAN relaxations and elastic bands in our DFT code, for a guest in a void, 9 runs (101 atoms): 28 to 123 s each on one H100.", "searches for saddles and their ends with a learned potential, and not DFT, 6 runs (101 atoms): 4 to 68 s each on one shared H100.", "searches for lower electronic states, and single points in r²SCAN, PBEsol and RPBE, in our DFT code, 7 runs (100 to 101 atoms): 36 to 122 s each on one H100.", "a search for paths on the learned potential PET-MAD-S 1.6 (101 atoms): 1,101 s on 4 vCPUs (Intel Xeon).", "r²SCAN relaxation of an element's crystal in our DFT code (2 atoms): 22 s on 8 vCPUs (AMD EPYC).", "PBEsol relaxation of an element's crystal in our DFT code (2 atoms): 14 s on 8 vCPUs (AMD EPYC).", "RPBE relaxation of an element's crystal in our DFT code (2 atoms): 13 s on 8 vCPUs (AMD EPYC).", "searches for lower electronic states, and single points in r²SCAN, PBEsol and RPBE, in our DFT code, 2 runs (100 atoms): 35 to 36 s each on one H200."]}